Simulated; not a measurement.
{"subject": "Diffusion of one Y adatom on monolayer 1T-HfSe₂", "series": ["Adatoms on monolayer 1T-HfSe₂, in which the adatom changes", "Y adatoms on free-standing monolayers, in which the monolayer changes"], "substrate": "The cell has Hf₁₆Se₃₂ and one adatom, in 15.02 × 15.02 Å at 60°, and is 18.6 Å high. The sheet is free-standing, with no atom held, and its unstrained r²SCAN+rVV10 lattice constant is 3.755 Å. The clean slab was relaxed in each semilocal method, also from one random shake, which found nothing lower by over 0.02 eV.", "method": {"r²SCAN+rVV10": "Plane-wave PAW in our DFT code, with a cutoff of 450 eV (the middle of a smooth one), 2 × 2 k-points centred on Γ, Gaussian smearing of 0.01 eV extrapolated to zero, and a dipole correction. Spin is collinear, with a free moment. Each site and saddle is converged to 0.03 eV/Å on DFT's own forces, and each saddle's DFT curvature along its path is negative or nearly zero, unless a doubt says otherwise. Forces had an SCF tolerance of 1e-6 eV an atom, which is looser than the default. Each energy had the default, and the program's search for lower electronic states.", "rev-vdW-DF2": "Converged in the same way at its own lattice constant (-0.1%), with a cutoff of 420 eV. Its points began at r²SCAN+rVV10's, and it had no search of its own for other sites or paths.", "PBEsol": "Converged in the same way at its own lattice constant (-1.2%), with a cutoff of 420 eV. Its points began at r²SCAN+rVV10's, and it had no search of its own for other sites or paths.", "HSE06+D3(BJ)": "Single points on r²SCAN+rVV10's structures, at 420 eV, with the search for lower electronic states. D3 has its published weights, under which its coefficients can jump along a path, so the barriers are HSE06's without it. Only each route's highest saddle was repeated.", "search": "The learned potential PET-MAD-S v1.6.0 and then PET-OMat-S v1.0.0, corrected to this case's 13 r²SCAN+rVV10 points, proposed the structures. From 8 unlike places it found 2 sites and traced 2 paths between sites. Exchange with the surface's atoms isn't covered. Every energy here is DFT's, but which sites a saddle joins, and the stability of each point in other directions, rest on that corrected potential.", "left_out": "The energies have no zero-point or thermal part, and no spin–orbit coupling. The cell is neutral, and the surface has no defects but those named."}, "known_errors": ["Against 87 measured barriers on flat faces, mostly of metals, r²SCAN+rVV10's median error is 26% (0.08 eV), more often too high than too low, which misses our mark of 20%. Between cases that share an adatom or a substrate and differ by over 0.1 eV, it has the right order in 169 of 186 pairs, with a mean error of 47% of the mean difference. The measurements have errors too, and those of different laboratories sometimes differ severalfold. Only 9 of them aren't on metals (Ge(001), Si(001), TiO2(110), graphene), and there the median error is 31% (0.09 eV), or 26% in PBEsol.", "Against 26 measured adsorption energies of metal atoms, nearly all on metals, r²SCAN+rVV10's median error is 26% (0.53 eV; always guessing the measured median gives 15%), and it binds too strongly in 21. That misses our mark of 10%.", "A harder search from other starts, begun on another potential, was made for 10 random cases of this sort. It changed 1 of 8 barriers by over 0.03 eV (+0.03 eV), and 1 more had a value in only one of the searches. Rearranged structures are only met by chance, and it met one over 0.1 eV below the usual search's lowest in none of those cases. In one its lowest site was 0.4 eV (15%) higher.", "In 5 random cases on sheets, a wider cell changed barriers by a mean of 0.01 eV (2% of their mean size) and at most 0.02 eV, and adsorption energies by a mean of 0.03 eV (1% of their mean size) and at most 0.08 eV. In 1 case the larger cell gave no barrier."], "meanings": "An adsorption energy is from the clean slab and the free atom, and is negative where the atom binds. A barrier for hopping is the highest saddle on the lowest route that was found from the adatom's lowest site to a copy of it, less that site's energy. A structure counts as rearranged, and not as a site, if an atom of the slab has left its place, or if the adatom lies over 2 Å below where it would touch the slab from above (by covalent radii).", "doubts": ["Some of these results are doubtful; see the notes after them."], "energies_eV": {"barrier for hopping, in the easiest direction": {"r²SCAN+rVV10": 0.758, "rev-vdW-DF2": 0.781, "PBEsol": 0.855, "HSE06": 0.74}, "adsorption energy": {"r²SCAN+rVV10": -4.439, "rev-vdW-DF2": -4.628, "PBEsol": -5.287, "HSE06+D3(BJ)": -4.4}}, "agreement_between_methods": ["The barrier for hopping spans 0.115 eV among these 4 methods, or 15% of their mean size.", "The adsorption energy spans 0.887 eV among these 4 methods, or 19% of their mean size.", "They agree on the sign of each energy that more than one of them gives."], "second_code": "r²SCAN+rVV10 single points in VASP, on our DFT code's structures in that functional, at 600 eV and with its own PAW datasets, put the barrier for hopping in the easiest direction at 0.757 eV. That is -0.001 eV (-0%) from our DFT code's, and VASP's largest force on a free atom is 0.04 eV/Å.", "rates_per_second": {"about": "At 25, 100, 250 and 400 °C, for crossing one copy of that saddle from the site that its barrier counts from, by transition-state theory with no tunnelling or recrossing. Every method takes r²SCAN+rVV10's prefactors, which treat the adatom alone, on a held slab, as a quantum harmonic oscillator. The prefactors haven't been checked against measurements, and an error of 0.1 eV in a barrier changes a rate 49-fold at 25 °C and 5.6-fold at 400 °C.", "hopping, in the easiest direction": {"prefactor": "4.5e12, 4.5e12, 4.5e12, 4.5e12 (from vibrations of 5.1, 5.1 and 5.2 THz at the site, and 5.2 and 5.8 THz across the saddle)", "r²SCAN+rVV10": "7.0e-1, 2.6e2, 2.2e5, 9.4e6", "rev-vdW-DF2": "2.8e-1, 1.3e2, 1.3e5, 6.3e6", "PBEsol": "1.6e-2, 1.3e1, 2.6e4, 1.8e6", "HSE06": "1.4e0, 4.6e2, 3.3e5, 1.3e7", "fastest_over_slowest": "88, 36, 13, 7.3"}}, "routes_in_r²SCAN+rVV10": {"barrier for hopping, in the easiest direction": "Routes of this height span the whole plane. On the corrected potential one of them has 2 moves, of 2.2 and 2.2 Å, and advances by (1.9, -3.2) Å."}, "sites_and_saddles_in_r²SCAN+rVV10": {"lowest site": {"place": "the site above a chalcogen of the lower plane", "nearest_neighbours_A": "3 Se at 2.61, 2 Hf at 3.67, 1 Hf at 3.68", "height_over_the_clean_slab's_outermost_atom_A": 1.31, "most_displaced_atom_of_the_slab": "Se, by 0.12 Å", "adatom's_Bader_charge_e": 1.75, "adatom's_Hirshfeld_moment_muB": 0.0, "atoms_around_the_adatom_A": "Y 0.00 0.00 0.00; Se -1.98 -1.14 -1.27; Se 0.00 2.28 -1.27; Se 1.98 -1.14 -1.27; Hf -1.92 1.11 -2.92; Hf 0.00 -2.22 -2.92; Hf 1.93 1.11 -2.92"}, "saddle of the hop": {"energy_over_the_lowest_site_eV": 0.758, "place": "1.0 Å from the site above Hf", "nearest_neighbours_A": "2 Se at 2.59, 1 Se at 3.17, 1 Hf at 3.18", "height_over_the_clean_slab's_outermost_atom_A": 1.33, "most_displaced_atom_of_the_slab": "Se, by 0.30 Å", "adatom's_Bader_charge_e": 1.62, "adatom's_Hirshfeld_moment_muB": -0.35, "adatom's_rough_share_of_the_motion_along_the_path": 0.9, "atoms_around_the_adatom_A": "Y 0.00 0.00 0.00; Se -1.15 1.82 -1.45; Se 1.00 -1.90 -1.45; Se 2.54 1.47 -1.19; Hf 0.83 0.48 -3.03; Se -2.74 -1.58 -1.20"}, "other site 1": {"energy_over_the_lowest_site_eV": 0.286, "place": "the site above Hf", "nearest_neighbours_A": "3 Se at 2.67, 1 Hf at 3.10", "height_over_the_clean_slab's_outermost_atom_A": 1.45, "most_displaced_atom_of_the_slab": "Hf, by 0.10 Å", "adatom's_Bader_charge_e": 1.61, "adatom's_Hirshfeld_moment_muB": 0.31, "atoms_around_the_adatom_A": "Y 0.00 0.00 0.00; Se 1.95 1.13 -1.43; Se 0.00 -2.26 -1.43; Se -1.95 1.13 -1.43; Hf 0.00 0.00 -3.10; Se 3.75 -2.16 -1.44; Se 0.00 4.33 -1.44; Se -3.75 -2.16 -1.44"}}, "clean_surface": {"band_edges_on_a_Γ_centred_3x3_mesh_from_the_vacuum_eV": {"r²SCAN+rVV10": [-5.9, -4.94], "HSE06+D3(BJ)": [-6.1, -4.78]}, "the_same_at_the_k_points_of_the_adatom's_runs,_which_can_miss_the_edges": {"r²SCAN+rVV10": [-5.9, -4.95], "HSE06+D3(BJ)": [-6.1, -4.78]}}, "free_atom": {"moment_muB": {"r²SCAN+rVV10": 1.0, "rev-vdW-DF2": 1.0, "PBEsol": 1.0, "HSE06+D3(BJ)": 1.0}}, "notes_on_the_results": {"doubts": ["In r²SCAN+rVV10 the lowest site, saddle of the hop and other site 1 have partly filled or nearly touching levels, so the energy and moment there may depend on the cell and the k-mesh, and no polaron was sought.", "For the saddle of the hop, the program warned in HSE06+D3(BJ) that the state's uneven filling of the k-points may be an artefact of exact exchange.", "In HSE06+D3(BJ) the lowest site and saddle of the hop have partly filled or nearly touching levels, so the energy and moment there may depend on the cell and the k-mesh, and no polaron was sought."]}, "run_times": ["r²SCAN+rVV10 scan of a sheet's lattice constant in our DFT code (3 atoms): 20 s on 8 vCPUs (AMD EPYC).", "r²SCAN+rVV10 relaxation of a clean slab in our DFT code (48 atoms): 264 s on 16 vCPUs (AMD EPYC).", "search for sites and paths on the learned potential PET-MAD-S v1.6.0 (49 atoms): 71 s on 8 vCPUs (Intel Xeon).", "r²SCAN+rVV10 single points that steer the search in our DFT code, 3 runs (49 atoms): 11 to 25 s each on one H100.", "search for sites and paths on the learned potential PET-OMat-S v1.0.0, corrected to the DFT points so far, 3 runs (49 atoms): 45 to 191 s each on 8 vCPUs (AMD EPYC, Intel Xeon).", "r²SCAN+rVV10 points that settle a minimum, and its search for lower states, in our DFT code, 2 runs (49 atoms): 30 to 34 s each on one H100.", "r²SCAN+rVV10 points that settle a saddle, and its search for lower states, in our DFT code (49 atoms): 40 s on one H100.", "r²SCAN+rVV10 single point of a clean slab, with the search for lower states, in our DFT code (48 atoms): 236 s on 16 vCPUs (AMD EPYC).", "r²SCAN+rVV10 states of a free atom in our DFT code (1 atoms): 132 s on 8 vCPUs (Intel Xeon).", "r²SCAN+rVV10 single point of a clean slab, for its band edges, in our DFT code (48 atoms): 9 s on one H200.", "r²SCAN+rVV10 single points for the adatom's vibrations in our DFT code, 2 runs (49 atoms): 19 to 32 s each on one H100.", "rev-vdW-DF2 scan of a sheet's lattice constant in our DFT code (3 atoms): 25 s on 8 vCPUs (AMD EPYC).", "rev-vdW-DF2 relaxation of a clean slab in our DFT code, 2 runs (48 atoms): 17 to 152 s each on 16 vCPUs (AMD EPYC).", "rev-vdW-DF2 single point of a clean slab, with the search for lower states, in our DFT code (48 atoms): 123 s on 16 vCPUs (AMD EPYC).", "rev-vdW-DF2 states of a free atom in our DFT code (1 atoms): 65 s on 8 vCPUs (Intel Xeon).", "rev-vdW-DF2 points that settle a minimum, and its search for lower states, in our DFT code, 2 runs (49 atoms): 24 to 35 s each on one H100.", "rev-vdW-DF2 points that settle a saddle, and its search for lower states, in our DFT code (49 atoms): 37 s on one H100.", "PBEsol scan of a sheet's lattice constant in our DFT code (3 atoms): 18 s on 8 vCPUs (AMD EPYC).", "PBEsol relaxation of a clean slab in our DFT code, 2 runs (48 atoms): 10 to 121 s each on 16 vCPUs (AMD EPYC).", "PBEsol single point of a clean slab, with the search for lower states, in our DFT code (48 atoms): 105 s on 16 vCPUs (AMD EPYC).", "PBEsol states of a free atom in our DFT code (1 atoms): 35 s on 8 vCPUs (Intel Xeon).", "PBEsol points that settle a minimum, and its search for lower states, in our DFT code, 2 runs (49 atoms): 26 to 35 s each on one H100.", "PBEsol points that settle a saddle, and its search for lower states, in our DFT code (49 atoms): 36 s on one H100.", "HSE06+D3(BJ) single point of a clean slab, with the search for lower states, in our DFT code (48 atoms): 45 s on one H200.", "HSE06+D3(BJ) states of a free atom in our DFT code (1 atoms): 163 s on 8 vCPUs (Intel Xeon).", "HSE06+D3(BJ) single point of a clean slab, for its band edges, in our DFT code (48 atoms): 15 s on one H200.", "HSE06+D3(BJ) single points, with the search for lower states, in our DFT code (49 atoms): 86 s on one H100."]}